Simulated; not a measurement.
{"formula": "SrC2", "space_group": "C2/c", "property": "phonon spectrum", "method": {"name": "harmonic phonons by finite displacements in r²SCAN", "program": "The DFT code for the forces and phonopy 4.13 for the interpolation, with our own scripts for the force constants and sums", "known_error": "In our tests of r²SCAN on insulators without moments, the highest optical frequency at Γ, without any longitudinal shift, was typically 1.3% from the measured one (91 crystals) and the entropy at 298 K 1.2% (62), with nine in ten within about 6 and 4%, but one soft polar mode was 30% too low."}, "notes": ["The force constants are from frozen waves at 14 distinct wavevectors, on a superlattice that is at least 16 Å across.", "The LO–TO splitting is from Born charges and ε∞ found by perturbation theory with r²SCAN.", "The sums over the modes are given whether or not the crystal survives to each temperature, and leave out anharmonicity and thermal expansion.", "An instability between the calculated wavevectors could be missed, as could a weak one to a uniform strain.", "The Debye temperature is that of a Debye spectrum with the same mean frequency, and can lie far from the usual one, which rests on the sound waves.", "The dispersion's lines are in the reciprocal axes of the conventional cell, and run from Γ up to the wave that doubles the primitive cell. A point with * is interpolated, which is least sure for the lowest branches, and can make a real mode imaginary. At ζ = 0 the longitudinal modes have their shift for that direction.", "Wavevectors q are in the reciprocal axes of the conventional cell.", "The remaining notes are on the crystal's structure and ground state.", "The gap in r²SCAN is typically 20 to 30% too narrow, by our tests."], "values": {"has_imaginary_modes": false, "highest_frequency_cm-1": 1918, "optical_frequencies_at_gamma_cm-1": [63, 109, 138, 203, 210, 213, 214, 225, 245, 247, 262, 281, 306, 1915, 1916], "frequencies_at_zone_boundary_cm-1": {"q = (0, 0, 1/2)": [41, 41, 77, 77, 98, 98, 208, 208, 221, 221, 244, 244, 264, 264, 330, 330, 1916, 1916], "q = (1/2, 1/2, 0)": [71, 82, 105, 111, 113, 139, 177, 196, 218, 222, 228, 240, 253, 261, 294, 297, 1917, 1918], "q = (1/2, 1/2, 1/2)": [74, 80, 93, 108, 129, 133, 156, 213, 219, 227, 229, 233, 252, 269, 269, 313, 1917, 1918], "q = (1, 0, 0)": [75, 89, 90, 114, 141, 161, 212, 212, 214, 234, 239, 241, 246, 275, 285, 320, 1917, 1917], "q = (1, 0, 1/2)": [89, 89, 100, 100, 151, 151, 197, 197, 235, 235, 250, 250, 255, 255, 301, 301, 1917, 1917]}, "dispersion_cm-1": {"(ζ, 0, 0)": {"ζ = 0": [0, 0, 0, 63, 109, 138, 208, 213, 214, 225, 230, 245, 262, 281, 306, 354, 1915, 1916], "ζ = 1/4*": [32, 37, 59, 76, 107, 135, 206, 208, 221, 223, 232, 246, 257, 278, 307, 351, 1915, 1916], "ζ = 1/2": [55, 74, 97, 99, 116, 125, 203, 208, 218, 228, 235, 247, 248, 280, 299, 341, 1916, 1917], "ζ = 3/4*": [69, 92, 97, 104, 131, 150, 207, 207, 216, 234, 236, 239, 254, 279, 286, 327, 1916, 1917], "ζ = 1": [75, 89, 90, 114, 141, 161, 212, 212, 214, 234, 239, 241, 246, 275, 285, 320, 1917, 1917]}, "(0, ζ, 0)": {"ζ = 0": [0, 0, 0, 63, 109, 138, 203, 210, 213, 225, 232, 247, 262, 281, 305, 349, 1915, 1916], "ζ = 1/4*": [35, 69, 79, 85, 111, 114, 187, 213, 219, 228, 236, 239, 243, 271, 287, 336, 1916, 1917], "ζ = 1/2": [71, 102, 109, 111, 121, 125, 146, 213, 214, 229, 234, 243, 246, 268, 270, 313, 1917, 1917], "ζ = 3/4*": [69, 104, 108, 115, 132, 153, 174, 206, 220, 224, 228, 247, 255, 275, 291, 304, 1917, 1917], "ζ = 1": [75, 89, 90, 114, 141, 161, 212, 212, 214, 234, 239, 241, 246, 275, 285, 320, 1917, 1917]}, "(0, 0, ζ)": {"ζ = 0": [0, 0, 0, 63, 109, 138, 205, 213, 214, 225, 240, 245, 262, 281, 306, 342, 1915, 1916], "ζ = 1/8*": [12, 21, 26, 62, 107, 136, 205, 211, 216, 225, 241, 245, 262, 278, 309, 341, 1915, 1916], "ζ = 1/4*": [23, 39, 52, 58, 101, 129, 206, 210, 218, 225, 241, 246, 262, 272, 317, 339, 1915, 1916], "ζ = 3/8*": [33, 46, 64, 75, 91, 116, 207, 209, 219, 223, 243, 245, 263, 267, 324, 335, 1916, 1916], "ζ = 1/2": [41, 41, 77, 77, 98, 98, 208, 208, 221, 221, 244, 244, 264, 264, 330, 330, 1916, 1916]}}, "density_of_states": {"bin_width_cm-1": 100, "percent_of_modes": [17, 22, 44, 6, 0, 0, 0, 0, 0, 0, 0, 0, 0, 0, 0, 0, 0, 0, 0, 11]}, "mean_frequency_cm-1": 381, "mean_frequency_by_element_cm-1": {"Sr": 118, "C": 513}, "debye_temperature_of_the_mean_frequency_K": 732, "widest_gap_cm-1": 1561, "branch_groups": [{"branches": 16, "range_cm-1": [0, 354], "kinetic_energy_percent": {"C": 63, "Sr": 37}}, {"branches": 2, "range_cm-1": [1915, 1918], "kinetic_energy_percent": {"C": 100}}], "zero_point_energy_meV_per_atom": 70.9, "vibrational_free_energy_meV_per_atom": {"50 K": 71, "100 K": 68, "200 K": 53, "298 K": 28, "600 K": -84, "1000 K": -287}, "vibrational_entropy_J_per_K_mol_atoms": {"50 K": 2.7, "100 K": 8.7, "200 K": 19.8, "298 K": 27.6, "600 K": 42.6, "1000 K": 54.4}, "isochoric_heat_capacity_J_per_K_mol_atoms": {"50 K": 5.3, "100 K": 12.5, "200 K": 18.7, "298 K": 20.5, "600 K": 22.3, "1000 K": 23.5}, "isochoric_specific_heat_at_298_K_J_per_g_K": 0.551, "mean_on_site_force_constant_N_per_m": {"Sr": 88, "C": 467}, "rms_displacement_along_one_axis_at_298_K_Å": {"Sr": 0.111, "C": 0.135}, "rms_displacement_along_one_axis_at_0_K_Å": {"Sr": 0.045, "C": 0.077}, "rms_displacement_by_axis_at_298_K_Å": {"Sr": {"a": 0.109, "b": 0.11, "c": 0.116}, "C": {"a": 0.146, "b": 0.129, "c": 0.133}}}, "measured": ["Measured on SrC2 (I4/mmm): highest zone-centre phonon 1850 cm⁻¹ (powder)."], "structure": {"cell": {"a": 7.04, "b": 4.457, "c": 7.718, "beta": 107.35}, "sites": [["Sr", "4e", 0, 0.1796, 0.25], ["C", "8f", 0.2221, 0.3543, 0.9439]], "relaxed_in": "r²SCAN", "starting_structure": "a calculated one from the Materials Project"}, "ground_state": {"method": "r²SCAN", "program": "dft", "energy_above_hull_meV_per_atom": 7, "magnetic_order": "none"}, "notes_on_the_results": {"notes": ["The optical frequencies at Γ are without the shift of the longitudinal modes, which takes none above the highest.", "The zone's boundary is listed only where a wave doubles the cell. The softest mode there has 81% of its kinetic energy on Sr and 19% on C, and moves the atoms mostly along a."]}, "run_times": {"this_property": ["r²SCAN single point, 44 runs: from 8 s (6 atoms, 192 k-points) to 24 s (12 atoms, 96 k-points) on 4 vCPUs (AMD EPYC), summing to 13 min.", "r²SCAN single point, 56 runs (24 atoms, 48 k-points): 10 to 17 s each on 16 vCPUs (AMD EPYC), summing to 12 min.", "r²SCAN DFPT permittivity and Born charges with their ground state (6 atoms, 144 k-points, further k-points of its own for the field's response): 7 s on 16 vCPUs (AMD EPYC).", "phonopy, phonon spectrum and thermal properties from given force constants (6 atoms): 2 s on 4 vCPUs (AMD EPYC).", "phonopy, phonon density of states from given force constants (6 atoms): 3 s on 4 vCPUs (AMD EPYC).", "phonopy, phonon dispersion from given force constants (6 atoms): 2 s on 4 vCPUs (AMD EPYC).", "Together these used 4.0 vCPU-hours."]}}